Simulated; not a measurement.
{"formula": "Zr5Si2Bi2", "space_group": "Cmce", "property": "Bader charges", "method": {"name": "r²SCAN, with Bader's analysis of the density", "program": "our DFT code", "known_error": "In our tests on over 100 crystals, our DFT code's and VASP's mean charges of an element differed by 0.01 e in the median, and by about 0.3 e at most, in perchlorates, where our DFT code's match a calculation with all the electrons."}, "notes": ["Sites are numbered by element in the order of the structure's list, and are given only where an element's atoms differ by 0.05 e or more.", "A Bader charge is not an oxidation state: in a salt it's usually smaller, and in an alloy it also counts how the atoms share the space.", "Our own script averages the atoms' charges, and gives any maximum of the density on a bond between two like atoms of a non-metal or metalloid to those atoms.", "Electrons between the atoms, as in an electride, count as an atom's unless the density has a maximum there.", "The values leave out spin–orbit coupling."], "values": {"mean_charges_e": {"Zr": 1.25, "Si": -1.75, "Bi": -1.37}, "charges_of_unlike_sites_e": {"Zr1": 1.04, "Zr2": 1.3}, "mean_basin_volumes_Å3": {"Zr": 16.4, "Si": 22.8, "Bi": 33.7}}, "structure": {"cell": {"a": 14.643, "b": 7.321, "c": 7.27}, "sites": [["Zr", "4a", 0, 0, 0], ["Zr", "16g", 0.1185, 0.1666, 0.3286], ["Si", "8f", 0, 0.1231, 0.6224], ["Bi", "8d", 0.211, 0, 0]], "relaxed_in": "r²SCAN", "starting_structure": "a calculated one from the Alexandria database"}, "ground_state": {"method": "r²SCAN", "program": "our DFT code", "energy_above_hull_meV_per_atom": 0, "magnetic_order": "none"}, "run_times": {"this_property": ["Our DFT code, r²SCAN single point with Bader charges (18 atoms, 256 k-points): 26 s on 16 vCPUs (AMD EPYC)."]}}